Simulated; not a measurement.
{"formula": "Y2BiNpO8", "space_group": "Cmmm", "property": "relaxed structure and formation energy", "method": {"name": "r²SCAN", "program": "dft", "known_error": "On compounds of Pa to Cm in our tests, with or without rVV10, it missed over 50 measured formation enthalpies by 0.07 to 0.08 eV per atom and 147 volumes by 2.2% on average."}, "notes": ["A learned potential took the relaxation's first steps, and DFT finished it. No distortion of lower symmetry was looked for, except any that an order of spins or orbitals brings, so the crystal may be unstable against one.", "The values with spin–orbit coupling rest on a further run, with no atom moved and the spins started along c. All the others leave it out. With Pa to Cm we haven't tested the coupling's effect on the formation energy against measurement, and it can differ much between functionals and between programs.", "The hull is built from a list of measured and predicted phases of these elements, in the same method. Most of those were relaxed by a learned potential and then loosely by DFT, which in a few left the potential's cell as it was.", "In our tests the cohesive energies of 22 transition metals missed by 0.4 eV per atom on average, and a compound carries its elements' errors in proportion.", "In our tests the cohesive energies of Th to Cm missed by up to 1 eV per atom.", "Without spin–orbit coupling, which lowers free atoms of Tl, Pb, Bi and Po, the cohesive energy is too high.", "A label such as O1 counts that element's sites, in the structure's order.", "Our list of phases has no other structure of this formula, so none was compared.", "A partly filled 5f shell has several states in r²SCAN, and a calculation can end in one that is up to 0.1 eV per atom above the lowest, with another gap and another ranking of the magnetic orders.", "The moments on neptunium are the spins alone, without the orbital moment, which opposes the spin and is usually as large or larger. The real moments on neptunium, and their order, may be quite different, or they may vanish.", "Neptunium has no stable isotope, so this crystal is radioactive.", "Its gap is called direct or indirect in the zone of the magnetic cell, which is twice as large as the crystal's primitive cell and folds its bands. r²SCAN puts the filled 5f levels of neptunium too high and the empty ones too low, so the real gap may be much wider than r²SCAN's, as it was by 1.5 to 2 eV in our tests of three dioxides.", "r²SCAN can choose the wrong magnetic order, or give one to a crystal that really has none."], "values": {"formation_energy_eV_per_atom": -2.878, "energy_above_hull_meV_per_atom": 81, "cohesive_energy_eV_per_atom": 6.01, "band_gap_eV": 0.47, "gap_is_direct": false, "least_direct_gap_eV": 0.52, "density_g_per_cm3": 7.02, "volume_Å3_per_atom": 14.83, "magnetic_order": "antiferromagnetic", "kind_of_order_is_decided_in_this_method": true, "net_moment_μB_per_formula_unit": 0.0, "formation_energy_with_spin_orbit_eV_per_atom": -2.86, "band_gap_with_spin_orbit_eV": 0.49, "dimensions_of_bonding": 3, "is_polar": false, "nearest_neighbours_Å": {"Np–O": 2.03, "Bi–O": 2.14, "Y–O": 2.22}, "neighbours": {"Y": "6 O (2 at 2.22 and 4 at 2.28 Å) [YO₆ octahedron, angles 75 to 103°]", "Bi": "6 O (2 at 2.14 and 4 at 2.32 Å) [BiO₆ octahedron, angles 71 to 109°]", "Np": "6 O (2 at 2.03 and 4 at 2.11 Å) [NpO₆ octahedron, angles 79 to 101°]", "O1": "1 Bi at 2.14 Å and 2 Y at 2.22 Å", "O2": "1 Np at 2.03 Å and 2 Y at 2.28 Å", "O3": "1 Np at 2.11 Å, 1 Y at 2.28 Å and 1 Bi at 2.32 Å"}, "shortest_distances_of_other_pairs_Å": {"Y–Y": 3.5, "Bi–Np": 3.52, "Y–Np": 3.91, "Y–Bi": 3.92}, "lowest_mixture_of_other_formulas": [{"formula": "Y6NpO12", "space_group": "R-3", "share_of_atoms": 0.396, "formation_energy_eV_per_atom": -3.783, "structure_is_by_analogy": true}, {"formula": "Bi2NpO6", "space_group": "Pca2_1", "share_of_atoms": 0.375, "formation_energy_eV_per_atom": -2.12, "structure_is_by_analogy": true}, {"formula": "Y2NpO6", "space_group": "P4_2/mnm", "share_of_atoms": 0.188, "formation_energy_eV_per_atom": -3.552, "structure_is_from": "Alexandria"}, {"formula": "O2", "space_group": "C2/m", "share_of_atoms": 0.042, "formation_energy_eV_per_atom": -0.028, "structure_is_from": "the Materials Project"}], "energy_above_that_mixture_meV_per_atom": 81}, "structure": {"cell": {"a": 6.991, "b": 7.239, "c": 7.031}, "sites": [["Y", "4k", 0, 0, 0.251], ["Bi", "2b", 0.5, 0, 0], ["Np", "2c", 0.5, 0, 0.5], ["O", "4g", 0.1937, 0, 0], ["O", "4h", 0.2096, 0, 0.5], ["O", "8n", 0, 0.3142, 0.269]], "relaxed_in": "r²SCAN", "before_relaxation": {"source": "a calculated one from the Alexandria database", "space_group": "Cmmm", "cell": {"a": 7.202, "b": 7.329, "c": 7.078}, "sites": [["Y", "4k", 0, 0, 0.244], ["Bi", "2b", 0.5, 0, 0], ["Np", "2c", 0.5, 0, 0.5], ["O", "4g", 0.1867, 0, 0], ["O", "4h", 0.2184, 0, 0.5], ["O", "8n", 0, 0.3141, 0.2829]]}}, "notes_on_the_results": {"notes": ["Through its 6 O, Y shares edges with 2 Y, and corners with 4 Bi and 4 Np. Through its 6 O, Bi shares edges with 2 Np, and corners with 8 Y. Through its 6 O, Np shares edges with 2 Bi, and corners with 8 Y.", "The formation energy is relative to hcp Y (ferromagnetic in r²SCAN, unlike the real metal; the moments lower that metal by about 40 meV per Y atom), rhombohedral Bi, α-Np and O₂ molecules.", "Spin–orbit coupling changes the gap by at most a third, and on average narrows the direct gaps by under a third of the least one, so the bands are taken not to be inverted by it."]}, "run_times": {"relaxation_and_ground_state": ["The learned potential PET-OMat, first guess at the structure, which DFT may not use (12 atoms): 10 s on 4 vCPUs (AMD EPYC).", "r²SCAN single point, 9 runs: from 14 s (12 atoms, 96 k-points, light settings) to 49 s (12 atoms, 72 k-points, spin-polarised) on 4 vCPUs (Intel Xeon), summing to 5.5 min.", "r²SCAN single point, 15 runs: from 12 s (12 atoms, 96 k-points, spin-polarised, light settings) to 50 s (12 atoms, 72 k-points, spin-polarised) on 16 vCPUs, summing to 6.2 min.", "r²SCAN relaxation (12 atoms, 96 k-points, 7 steps): 82 s on 4 vCPUs (Intel Xeon).", "r²SCAN relaxation, 3 runs: from 15 s (12 atoms, 216 k-points, 2 steps) to 2.7 min (24 atoms, 48 k-points, spin-polarised, 5 steps) on 16 vCPUs (Intel Xeon), summing to 4.8 min.", "r²SCAN single point with band energies, 3 runs (24 atoms, spin-polarised): from 35 s (36 k-points, bands at 13 k-points) to 2.3 min (108 k-points, bands at 126 k-points) on 16 vCPUs (Intel Xeon), summing to 3.9 min.", "r²SCAN+SOC single point with band energies, 2 runs (24 atoms, 36 k-points): 5.6 min (bands at 13 k-points) and 52 min (with a search for the band edges over many further k-points) on 16 vCPUs (Intel Xeon).", "Together these used 20 vCPU-hours."]}}